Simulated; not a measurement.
{"formula": "MoS2", "space_group": "P6_3/mmc", "property": "point defect", "of": {"defect": "interstitial Ni"}, "method": {"name": "r²SCAN+rVV10 supercell at one k-point, searched from several starting structures in PBEsol, corrected for its size, and set against HSE06's band edges, with the energies of the states that are stable or nearly so from a larger supercell of 114 atoms", "program": "VASP 6.6.1, with our DFT code for the band edges and the permittivity, and pydefect 0.10.1 for the correction", "known_error": "Twenty-nine levels of Ti to Cu, nearly all in tetrahedral semiconductors, were 0.2 eV from measured ones on average, but both in gaps of over 3.5 eV were 0.8 too high; formation energies were 0.5 eV off for Schottky and Frenkel pairs, nearly all in halides, and a like calculation of neutral oxygen vacancies was 0.8 eV off; those tests had no larger supercell."}, "notes": ["Charges from +4 to 0 were calculated, in a supercell of 54 atoms whose images lie 9.5 Å apart. There, at one mean-value k-point, away from Γ, VASP relaxed 27 defect structures with PBEsol, and then, with r²SCAN+rVV10, the best at each charge that the defect held. A relaxation stops, often at its first step in the second functional, once it is predicted to gain under 4 meV more in the first or 8 meV in the second, and that gain is counted. One that runs out of steps may have up to 50 meV left. The size correction (after Kumagai and Oba) uses a static permittivity of 5.8 to 14.8 by axis."], "caution": "Some of these results are doubtful; see the notes after them.", "structure": {"cell": {"a": 3.173, "c": 12.435}, "sites": [["Mo", "2c", "1/3", "2/3", 0.25], ["S", "4f", "1/3", "2/3", 0.6249]], "relaxed_in": "r²SCAN+rVV10", "starting_structure": "a measured one from the Crystallography Open Database"}, "values": {"host_band_gap_eV": 1.47, "stable_charges": [1, 0], "further_charges_may_be_stable": true, "transition_levels": [{"charges": "+1/0", "above_valence_band_eV": 0.16, "below_conduction_band_eV": 1.31}], "formation_energy_with_fermi_level_at_valence_band_top_eV": {"+2": 0.58, "+1": 0.17, "0": 0.34}, "formation_energy_with_fermi_level_in_mid_gap_eV": 0.34, "growth_for_these_energies": {"favours_the_defect": "most", "chemical_potentials_from_elements_at_0_K_eV": {"Ni": 0.0}, "in_equilibrium_with": ["elemental Ni"]}, "unpaired_electrons": {"+1": 1, "0": 0}, "capture_of_a_carrier": {"charge_before": 1, "captures": "electron", "zero_phonon_line_eV": 1.31, "relaxation_energy_eV": 0.03, "mean_phonon_energy_meV": null, "huang_rhys_factor": null, "classical_barrier_to_nonradiative_capture_eV": null, "emission_peak_if_radiative_eV": 1.29, "emission_width_at_300_K_eV": 0.09}}, "ground_state": {"method": "r²SCAN+rVV10", "program": "our DFT code", "energy_above_hull_meV_per_atom": 0, "magnetic_order": "none"}, "notes_on_the_results": {"notes": ["Aligned by the mean electrostatic potential, HSE06's valence-band top lies 0.28 eV below r²SCAN+rVV10's, and its conduction-band bottom 0.18 eV above r²SCAN+rVV10's, whose gap is 1.02 eV with the supercell's settings. Unless it is said below, a deep level stays put while those edges move, so its depth changes by that edge's shift.", "With r²SCAN+rVV10, VASP also relaxed the states that are stable or nearly so in a larger supercell, of 114 atoms whose images lie 13.8 Å apart, and corrected them likewise. That changed their energies by +0.07 eV at +1 and −0.01 eV at 0. The results include those changes, while the structures, the relaxation that follows a capture and any other state's energy are the first cell's. Counting from the valence-band top, the first cell alone gave (+1/0) at 0.24 eV.", "At a charge of +1, with one unpaired electron and 33% of the atoms' spin on one Ni, it has 4 S at 2.10 to 2.15 Å. At a charge of 0, it has 4 S at 2.10 to 2.16 Å.", "At a charge of +1 the defect can capture an electron from the conduction-band bottom, which frees 1.31 eV. The atoms then move, by 1.0 amu^½ Å in mass-weighted distance, and give 0.03 eV to phonons, so the emission peaks at 1.29 eV. They relax too little within the cell for the phonons' energy to be told from noise, but by a classical estimate the band is 0.09 eV wide at half its height at 300 K. As it came, that energy is 38 meV, for a Huang–Rhys factor of 0.7, which is only for information. The two states' parabolas cross 15.9 eV up, which is the classical barrier to capture without light. Any error in HSE06's gap passes into these energies. This isn't the light of a transition within Ni's own d or f shells, which wasn't calculated. With so little relaxation the barrier can't be told from noise either. In our tests in GaN, this method's emission peaks were 0.15 to 0.9 eV too low.", "Where Ni has a partly filled d or f shell, its levels are less sure, since r²SCAN misplaces such a shell. No run was made at a negative charge, since the search stops where PBEsol shows no level of the defect's own for more electrons, so such a state isn't ruled out.", "At a charge of +2, where it isn't stable, the last carriers may be the band's own, which only so small a cell holds near the defect. The level (+1/0) lies inside r²SCAN's own valence band, and would leave the gap if it moved with that edge to HSE06's. Only its likeliest places were calculated, so a lower one may have been missed. Only the nearest neighbours are listed, so longer bonds may be left out.", "The functionals r²SCAN+rVV10, HSE06 and DD-RSH-CAM agree that this defect can turn positive (a donor level), but not on its charges: in r²SCAN+rVV10 and HSE06 it is stable at a charge of +1 and 0; in DD-RSH-CAM at +2, +1 and 0. A level counts here however deep it is, and needn't dope the crystal. Further charges may be stable in each. The one level that can be compared is (+1/0): r²SCAN+rVV10 and HSE06 put it 11% and 34% of the way up their gaps, and differ by 23% of the gap. Levels that aren't settled in DD-RSH-CAM are left out of this comparison, and the functionals may differ more on those. These results aren't independent: each hybrid starts from r²SCAN+rVV10's structures and spins and tries no other charge, and r²SCAN+rVV10 takes HSE06's band edges.", "Across a series of dopants between the atoms in this crystal, r²SCAN+rVV10 and HSE06 mostly agree on the trend of the levels that both give as values. Among 18 dopants, 64 pairs of those levels have the same charges and lie at least 5% of the gap apart in some functional, and both put 55 of these pairs in the same order. That leaves out any level that one of them doesn't settle, on which they may agree less. On whether a dopant can turn positive, negative, both or neither anywhere in the gap, they agree for 22 of the 23 whose stable charges both give. DD-RSH-CAM has too few of those levels to be compared.", "The remaining notes are on the crystal's structure and ground state.", "At its size, the gap in r²SCAN+rVV10 is typically 20 to 40% too narrow, by our tests, and can be under half the real one."]}, "run_times": {"this_property": ["Our DFT code, r²SCAN single point, 2 runs (6 atoms): 4 s (98 k-points) and 9 s (432 k-points) on 4 vCPUs (Intel Xeon).", "Our DFT code, r²SCAN single point with band energies, 4 runs (6 atoms): from 7 s (98 k-points, bands at 8 k-points) to 11 s (98 k-points, bands at 79 k-points) on 4 vCPUs (Intel Xeon), summing to 34 s.", "Our DFT code, HSE06 single point with band energies (6 atoms, 243 k-points, bands at 4 k-points): 47 s on 16 vCPUs (Intel Xeon).", "Our DFT code, r²SCAN DFPT Γ-point phonons, permittivity and Born charges with their ground state (6 atoms, 243 k-points, further k-points of its own for the field's response): 12 s on 16 vCPUs (Intel Xeon).", "pydefect, finite-size charge corrections, 29 runs: 2 to 3 s each on 4 vCPUs, summing to 73 s.", "Its runs, timed or not, include those on the perfect crystal, and any on an element, but not those behind its hull of competing phases."]}}